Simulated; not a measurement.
{"formula": "Ba7Sb4O", "space_group": "C2/m", "property": "spin–orbit splittings at the band edges", "method": {"name": "r²SCAN with spin–orbit coupling", "program": "dft", "known_error": "In our tests on 11 semiconductors with no atom heavier than tellurium, r²SCAN's split-off energies were typically 5% under the measured ones (in Carrier and Wei, arXiv:cond-mat/0403409), while its gaps are usually too narrow, and its spin splittings have had only one test against measurement (Sakano et al., arXiv:1205.3005)."}, "notes": ["The bands, and so the gap, were made self-consistent with spin–orbit coupling, with no atom moved.", "The crystal has an inversion, which with time reversal keeps every level twofold, so no band's spins are split.", "Coordinates of k are in the reciprocal axes of the conventional cell.", "The remaining notes are on the crystal's structure and ground state.", "The gap in r²SCAN+rVV10 is typically 20 to 30% too narrow, by our tests."], "values": {"r²SCAN_gap_without_the_coupling_eV": 1.26, "r²SCAN_gap_with_the_coupling_eV": 1.21, "valence_top_at": "near k = (0, 0.17, 0)", "conduction_bottom_at": "near k = (1, 0.19, 0)", "valence_spin_splitting_meV": 0, "valence_spin_splitting_coefficient_α_eV_Å": 0, "conduction_spin_splitting_meV": 0, "conduction_spin_splitting_coefficient_α_eV_Å": 0}, "structure": {"cell": {"a": 18.026, "b": 5.741, "c": 12.32, "beta": 127.79}, "sites": [["Ba", "2a", 0, 0, 0], ["Ba", "4i", 0.1411, 0, 0.5372], ["Ba", "4i", 0.2906, 0, 0.1388], ["Ba", "4i", 0.4304, 0, 0.7596], ["Sb", "4i", 0.0808, 0, 0.7863], ["Sb", "4i", 0.2219, 0, 0.3361], ["O", "2b", 0, 0.5, 0]], "relaxed_in": "r²SCAN+rVV10", "starting_structure": "a calculated one from the Alexandria database"}, "ground_state": {"method": "r²SCAN+rVV10", "program": "dft", "energy_above_hull_meV_per_atom": 106, "magnetic_order": "none"}, "notes_on_the_results": {"notes": ["Without the coupling, neither edge is a threefold level that lies clear of the other bands, so no split-off energy is given."]}, "run_times": {"this_property": ["r²SCAN single point, 2 runs (12 atoms): 18 s (24 k-points) and 36 s (81 k-points) on 4 vCPUs (AMD EPYC).", "r²SCAN single point with band energies, 3 runs (12 atoms, 24 k-points): from 9 s (bands at 30 k-points) to 18 s (bands at 66 k-points) on 16 vCPUs (AMD EPYC), summing to 38 s.", "r²SCAN+SOC single point with band energies (12 atoms, 24 k-points, with a search for the band edges over many further k-points): 31 s on 16 vCPUs (AMD EPYC).", "Together these used 22 vCPU-minutes."]}}